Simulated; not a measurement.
{"formula": "Cd4Te3Se", "space_group": "R3m", "property": "point defect", "of": {"defect": "interstitial H"}, "method": {"name": "HSE06 supercell at one k-point, with the atoms held where r²SCAN+rVV10 left them after a search in PBEsol, and corrected for its size", "program": "VASP 6.6.1, with our DFT code for the band gap and the permittivities, and pydefect 0.10.1 for the correction", "known_error": "Hydrogen's levels were 0.09 eV from measured ones on average in eight semiconductors."}, "notes": ["Charges from +1 to −1 were calculated, in a supercell of 56 atoms whose images lie 12.0 Å apart. There, at one mean-value k-point, away from Γ, VASP relaxed eleven defect structures with PBEsol, and then, with r²SCAN+rVV10, the best at each charge that the defect held. A relaxation stops, often at its first step in the second functional, once it is predicted to gain under 4 meV more in the first or 8 meV in the second, and that gain is counted. One that runs out of steps may have up to 50 meV left. The size correction (after Kumagai and Oba) uses a static permittivity of 10.5 to 10.6 by axis.", "Only its likeliest places were calculated, so a lower one may have been missed. Only the nearest neighbours are listed, so longer bonds may be left out.", "The remaining notes are on the crystal's structure and ground state.", "Without spin–orbit coupling, a narrow gap in r²SCAN+rVV10 of a compound of Sb, Te, Hg or Tl can be too wide as well as too narrow.", "With spin–orbit coupling a gap in r²SCAN+rVV10 is usually too narrow, so it needn't be nearer the real one than the gap without."], "caution": "Some of these results are doubtful; see the notes after them.", "values": {"host_band_gap_eV": 1.19, "stable_charges": [1, 0, -1], "transition_levels": [{"charges": "+1/0", "above_valence_band_eV": 1.18, "below_conduction_band_eV": 0.01, "kind": "shallow donor"}, {"charges": "0/-1", "above_valence_band_eV": 1.19, "below_conduction_band_eV": 0.0}]}, "structure": {"cell": {"a": 4.536, "c": 44.43}, "sites": [["Cd", "3a", 0, 0, 0], ["Cd", "3a", 0, 0, 0.2473], ["Cd", "3a", 0, 0, 0.4948], ["Cd", "3a", 0, 0, 0.7424], ["Te", "3a", 0, 0, 0.184], ["Te", "3a", 0, 0, 0.4315], ["Te", "3a", 0, 0, 0.9364], ["Se", "3a", 0, 0, 0.6829]], "relaxed_in": "r²SCAN+rVV10", "starting_structure": "a calculated one from the Alexandria database"}, "ground_state": {"method": "r²SCAN+rVV10", "program": "our DFT code", "energy_above_hull_meV_per_atom": 14, "magnetic_order": "none"}, "notes_on_the_results": {"notes": ["VASP then ran HSE06 on three of the defect's structures and on the perfect cell, with the atoms held. Those are the states that were stable in r²SCAN or might become so, and the hybrid hasn't tested any other charge. The valence-band top is the perfect cell's highest level, moved by r²SCAN's step from its k-point to the true top, and the gap of 1.2 eV is HSE06's by our DFT code. These values leave out spin–orbit coupling, which narrows the ground state's gap by 0.26 eV.", "As the Fermi level rises through the gap, the defect's charge goes from +1 to 0, then −1. (+1/0) is shallow: no deeper state of its electron was found, and a hydrogen-like model with a calculated band mass of 0.12 free-electron masses binds it by roughly 0.014 eV. (0/−1) lies 1.19 eV above the valence-band top and 0.00 eV below the conduction-band bottom.", "Counting from the valence-band top, the study from r²SCAN+rVV10's energies, in the same gap, has (+1/−1) at 0.97 eV.", "At a charge of +1, it has 1 Se at 1.49 Å, and one Cd atom has moved 0.8 Å away from it. At a charge of −1, it has 2 Cd at 1.84 to 2.15 Å.", "A shallow level's depth isn't the hybrid's own, since the model takes its mass and permittivity from the study in r²SCAN. The level (0/−1) lies so near the conduction-band bottom that the charge −1 may not be stable.", "The remaining notes are on the crystal's structure and ground state.", "Another structure of this formula, one from the Materials Project in space group Pmm2, lies 6 meV per atom below the crystal."]}, "run_times": {"this_property": ["Our DFT code, r²SCAN single point, 2 runs (8 atoms): 11 s (49 k-points) and 16 s (128 k-points) on 4 vCPUs (AMD EPYC).", "Our DFT code, r²SCAN single point with band energies, 3 runs (8 atoms, 100 k-points): from 12 s (bands at 3 k-points) to 24 s (bands at 59 k-points) on 4 vCPUs, summing to 59 s.", "Our DFT code, HSE06 single point (8 atoms, 100 k-points): 95 s on 16 vCPUs (AMD EPYC).", "Our DFT code, r²SCAN DFPT Γ-point phonons, permittivity and Born charges with their ground state (8 atoms, 100 k-points, 675-point k-mesh for the density and further k-points of its own for the field's response): 1.9 min on 16 vCPUs (AMD EPYC).", "pydefect, finite-size charge corrections, 13 runs: 2 to 3 s each on 4 vCPUs, summing to 33 s.", "Its runs, timed or not, include those on the perfect crystal, and the semilocal search for the defect's structures."]}}